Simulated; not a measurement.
{"property": "capture of carriers at a defect's level", "host": "monoclinic HfO₂", "formula": "HfO2", "space_group": "P2_1/c", "defect": "an interstitial Co", "symbol": "Co_i", "level": "(+2/+1)", "series": ["Capture at the levels of Co_i in monoclinic HfO₂", "Capture at the (+2/+1) level of Co_i in monoclinic HfO₂, alone and with a neighbouring defect", "Capture at the (+2/+1) level of interstitials in monoclinic HfO₂", "Capture at the (+2/+1) level of interstitial Co, in several hosts"], "method": "Every value is calculated by DFT, and not measured, in our plane-wave PAW DFT code. Each is under its method's name: the screened hybrid HSE06; DD-r²SCAN, which is r²SCAN with a share of 1/ε∞ = 0.22 of unscreened exact exchange; the middle-range hybrid HISS; or plain r²SCAN, whose gap is too narrow. The cell has 144 sites, on r²SCAN's lattice, with one mean-value k-point and smooth cutoffs centred on 510 eV (HSE06 and HISS) and 540 eV (DD-r²SCAN and r²SCAN). Each charge's start came from a search of many sites, shapes and spins in r²SCAN and HSE06. HSE06 relaxed those starts. To find two states that a downhill path joins, one charge's structure is then given the other charge and relaxed. Each method relaxed both states at those spins, and followed each along the line through the minima, with closed shells kept unpolarised. Lower electronic states were searched for at both minima's structures, and not at the other points. The points take a looser SCF tolerance than the default, which moved a test's energy by under 0.2 meV. Where the carrier leaves its orbital on the defect, the difference of the two curves is extended as a straight line. Levels have Kumagai and Oba's correction (Phys. Rev. B 89, 195205), and count from that method's own band edges. The ions beyond the cell are added, as a second vibration that a point charge displaces, to the relaxation energies, Huang–Rhys factors, light, barriers and cross-sections. Cross-sections follow Alkauskas, Yan and Van de Walle (Phys. Rev. B 90, 075202), on each method's anharmonic curves. All take HSE06's electron–phonon coupling with the bands within 26 meV of the edge, uncorrected for the cell's charge, and a point charge's Sommerfeld factor at HSE06's harmonic mean mass. That analysis is by our own code. There is no spin–orbit coupling, dispersion term, vibrational entropy or narrowing of the gap by vibrations.", "lab_check": {"result": "This kind missed most of the marks that were set before it was compared with measurements. Only its levels passed. The figures are HSE06's, mostly for Si, Ge and GaN, and no gate oxide or silicon nitride was checked.", "levels": "Passed in HSE06 and DD-r²SCAN, and missed in the other two. 55 of 57 were found, and missed by 0.13 eV on average (10% of the gap), and by up to 0.67. DD-r²SCAN's missed by 0.13, HISS's by 0.18 and r²SCAN's by 0.28. Differences within a host missed by 0.14 eV, which is 90% of their mean size, though those over 0.2 eV had the right sign in 93% of pairs. The only three in oxides (Ga₂O₃ and ZnO) were all about 0.4 eV too shallow (34 to 71% of their depth). HSE06's gaps of GaN and AlN are 8% too narrow, and the other hybrids' 5 to 16% too wide. Oxides' gaps may be further off.", "relaxation_energies": "Missed. 20 were too large by 0.17 eV on average (53% of the measured mean), as an offset and not a factor, and the other hybrids' were larger still. In GaN about 0.07 eV of that comes from how the measured ones are defined. Changes within a host were good to 28%, and those over 0.1 eV had the right sign in 96% of pairs. Ten phonon energies were 37% too low, largely as they leave out the ions beyond the cell.", "light": "Missed. All 16 energies were too low, by 0.45 eV on average (17%; DD-r²SCAN's missed by 12% and HISS's by 11%) and by up to 1.3 in ZnO, though changes over 0.2 eV within a host all had the right sign. Ten widths in GaN were within 11% on average, but their order was unreliable.", "cross_sections": "Missed badly. 30 of 44 got a value. The 16 that release under three times their relaxation energy were off by a median factor of 10, and by up to 10⁵. The other 14 were off by a median factor of about 6,000, and by up to 10¹⁰ or more, nearly all too low, as were all 7 at attractive centres.", "barriers": "Missed. The cross-sections' own had a value for only 11, which missed by 0.02 eV on average, or as much as their size. Of the 16 classical barriers on the curves, 8 were under 0.1 eV, and the rest were 0.12 to 2.3 eV. So a high barrier or a small cross-section here doesn't show that the real capture is slow."}, "known_error": "A random sample, of 69 levels of 25 defects, was repeated in HSE06 in a cell about twice as large, at one k-point. In gaps over 2 eV the levels moved by 0.3% of the gap on average, the relaxation energies by 1.5% of their mean and the barriers by 5% of theirs. In narrower gaps those were 1.3%, 7% and 27%, the last mostly in a few cases. Cross-sections typically moved under twofold, but at worst by over 10⁵ (in Ge). By the later, fuller set of those repeats, about one in nine distances between the minima, and one in seven Huang–Rhys factors, moved by 10% or more. Searching 26 crossings in all coordinates changed their barriers by about 20% of their mean, and lowered 5 by over 0.1 eV. In a small cell, VASP's HSE06 repeated 172 sums of the two relaxation energies to 0.3% of their mean in the wider gaps, and to 0.5% in the narrower. In one more it ended in another electronic state, and was 55% higher. A barrier that rests on an extended curve is rough. Searching 47 defects again, with three times the random moves, found a state that was over 0.1 eV lower at 5 of their 154 stable charges (3%), all in oxides.", "definitions": "Q is the mass-weighted distance along the straight line from the higher charge's minimum (x = 0) to the lower's (x = 1). A charge's relaxation energy is its energy at the other's structure above its own minimum. Its phonon energy is from the cell's curvature along Q about that minimum, and its Huang–Rhys factor counts the phonons in its relaxation. A barrier on the curves is the least classical energy at which the two states meet, with the carrier at its band's edge. Tunnelling or a crossing off the line can make a real activation energy far lower, and a repulsive centre's field adds to it. Marcus's is (released − λ)²/4λ, for the mean relaxation energy λ, where the two are within twofold. A capture is inverted if it releases more than the final charge's relaxation energy. Light's energies are vertical ones, between the level and that band's edge. They're given where they lie in the gap and both charges keep the carrier on the defect, and don't show that it glows. A width is at half height, for a Gaussian. It takes one vibration along the line for all those in the cell, and so is narrower than they would give wherever soft and stiff ones both take part. A cross-section is for direct capture by many phonons alone, into one final structure, and is the coefficient over √(3kT/m), with the density-of-states mass. It leaves out capture through excited or hydrogen-like states, other vibrations, Auger capture and light, so a real one can be far larger. The carrier is taken to be in its band, though many oxides trap holes by themselves. A host's atom between the sites, with an empty site beside it, has sometimes just swung aside by about 1 Å, with its bonds whole. A small v is a vacancy.", "notes_with_values_in_HSE06_unless_they_name_another_method": ["In this host HSE06 traps a hole with no defect, about 0.11 eV from its band's edge. So a defect binds one only by as much as its level is deeper than that.", "Some of these results are doubtful; see the notes after them."], "band_gap_eV": {"HSE06": 5.72, "DD-r²SCAN": 6.58, "HISS": 6.58, "r²SCAN": 4.59}, "level_above_valence_band_eV": {"HSE06": 3.06, "DD-r²SCAN": 3.45, "HISS": 3.65, "r²SCAN": 2.35}, "distance_between_the_minima_u½Å": {"HSE06": 2.14, "DD-r²SCAN": 2.15, "HISS": 2.16, "r²SCAN": 2.09}, "longest_move_of_an_atom_Å": {"HSE06": 0.15, "DD-r²SCAN": 0.15, "HISS": 0.15, "r²SCAN": 0.14}, "part_of_each_relaxation_energy_from_ions_beyond_the_cell_eV": 0.28, "states": [{"charge": 2, "net_spin_μB": 1, "structure_in_HSE06": "One Co lies between the sites, with 4 O at 1.87 to 1.89 Å and 2 Hf at 2.53 Å.", "relaxation_energy_eV": {"HSE06": 1.33, "DD-r²SCAN": 1.31, "HISS": 1.43, "r²SCAN": 1.18}, "phonon_energy_meV": {"HSE06": 47, "DD-r²SCAN": 46, "HISS": 48, "r²SCAN": 44}, "Huang_Rhys_factor": {"HSE06": 26.0, "DD-r²SCAN": 26.0, "HISS": 27.0, "r²SCAN": 24.0}}, {"charge": 1, "net_spin_μB": 2, "structure_in_HSE06": "One Co lies between the sites, with 4 O at 2.00 to 2.03 Å and 2 Hf at 2.48 Å.", "relaxation_energy_eV": {"HSE06": 1.32, "DD-r²SCAN": 1.34, "HISS": 1.44, "r²SCAN": 1.18}, "phonon_energy_meV": {"HSE06": 42, "DD-r²SCAN": 42, "HISS": 44, "r²SCAN": 40}, "Huang_Rhys_factor": {"HSE06": 28.0, "DD-r²SCAN": 29.0, "HISS": 30.0, "r²SCAN": 26.0}}], "electron_capture": {"reaction": "Co_i(+2) + e⁻ → Co_i(+1)", "centre": "attractive", "energy_released_eV": {"HSE06": 2.66, "DD-r²SCAN": 3.13, "HISS": 2.92, "r²SCAN": 2.24}, "barrier_rests_on_an_extended_curve_in": "r²SCAN", "Marcus's_barrier_eV": {"HSE06": 0.34, "DD-r²SCAN": 0.61, "HISS": 0.39, "r²SCAN": 0.24}, "emitted_light_eV": {"HSE06": 1.35, "DD-r²SCAN": 1.78, "HISS": 1.49, "r²SCAN": 1.06}, "its_width_at_0_K_eV": {"HSE06": 0.62, "DD-r²SCAN": 0.63, "HISS": 0.65, "r²SCAN": 0.57}, "absorbed_light_that_frees_the_carrier_eV": {"HSE06": 3.99, "DD-r²SCAN": 4.44, "HISS": 4.36, "r²SCAN": 3.42}, "doubts_on_the_cross_section": "The coupling along the line is very weak, as it is where symmetry forbids it, so other vibrations, or a band just past the edge, may carry the capture. An attractive centre often captures much faster through its hydrogen-like states.", "direct_multiphonon_cross_section_at_300_K_cm²": {"HSE06": 7.9e-22, "DD-r²SCAN": 5.2e-24, "HISS": 3.2e-22, "r²SCAN": 6.9e-21}, "its_range_among_the_hybrids_in_decades": 2.2, "in_HSE06": {"coupling_eV_per_u½Å": 0.0001, "coupling_taken_at": "Co_i(+1)", "Sommerfeld_factor_at_300_K": 21.0, "coefficient_at_300_K_cm³_per_s": 7.4e-15, "cross_section_cm²": {"150 K": 4.7e-22, "450 K": 2e-21}, "its_activation_energy_near_300_K_eV": 0.05}}, "hole_capture": {"reaction": "Co_i(+1) + h⁺ → Co_i(+2)", "centre": "repulsive", "energy_released_eV": {"HSE06": 3.06, "DD-r²SCAN": 3.45, "HISS": 3.65, "r²SCAN": 2.35}, "Marcus's_barrier_eV": {"HSE06": 0.57, "DD-r²SCAN": 0.85, "HISS": 0.86, "r²SCAN": 0.29}, "emitted_light_eV": {"HSE06": 1.73, "DD-r²SCAN": 2.14, "HISS": 2.22, "r²SCAN": 1.16}, "its_width_at_0_K_eV": {"HSE06": 0.6, "DD-r²SCAN": 0.6, "HISS": 0.63, "r²SCAN": 0.56}, "absorbed_light_that_frees_the_carrier_eV": {"HSE06": 4.37, "DD-r²SCAN": 4.8, "HISS": 5.09, "r²SCAN": 3.52}, "direct_multiphonon_cross_section_at_300_K_cm²": {"HSE06": 8.9e-24, "DD-r²SCAN": "under 1e-24", "HISS": "under 1e-24", "r²SCAN": 5.5e-21}, "in_HSE06": {"coupling_eV_per_u½Å": 0.016, "coupling_taken_at": "Co_i(+2)", "Sommerfeld_factor_at_300_K": 0.0014, "coefficient_at_300_K_cm³_per_s": 5.9e-17, "cross_section_cm²": {"150 K": "under 1e-24", "450 K": 2.2e-22}, "its_activation_energy_near_300_K_eV": 0.19}}, "agreement_between_methods": {"the_level_lies": {"in the gap's upper half": "HSE06, DD-r²SCAN, HISS and r²SCAN"}, "the_lower_barrier_on_the_curves_is": {"the electron's": "HSE06, DD-r²SCAN and HISS", "neither, within 0.05 eV or both too high": "r²SCAN"}, "the_electron's_capture_is": {"inverted": "HSE06, DD-r²SCAN, HISS and r²SCAN"}, "the_hole's_capture_is": {"inverted": "HSE06, DD-r²SCAN, HISS and r²SCAN"}, "range_of_λ_among_the_hybrids_as_percent_of_its_mean": 8}, "atoms_in_HSE06": {"orbital_that_takes_the_carrier": "By Löwdin's projections at x = 0.5 and one k-point, which can make like atoms differ, it has 65% on Co1 (mostly d), 7% on O4 (mostly p), 7% on O3 (mostly p), 7% on O2 (mostly p) and 7% on O1 (mostly p), and 0% on the half of the atoms that is furthest from the defect.", "bonds_and_near_distances_that_change_most_Å_from_+2_to_+1": ["O3–Co1 1.887 → 2.034", "O4–Co1 1.887 → 2.033", "O2–Co1 1.871 → 2.003", "O1–Co1 1.871 → 2.003", "Hf4–O4 2.225 → 2.150", "Hf3–O3 2.225 → 2.150"], "columns": "atom | place at x = 0, in Å from the defect's middle | move to x = 1, in Å | moments at x = 0 and 1, in μB | Bader charges likewise", "nearest_atoms": ["Co1 | 0.00 0.00 0.00 | 0.00 0.00 0.00 | 0.97 1.87 | 1.11 0.77", "O1 | -0.47 -1.63 0.79 | -0.05 -0.11 0.06 | 0.00 0.03 | -1.32 -1.36", "O2 | 0.47 1.63 -0.79 | 0.05 0.11 -0.06 | 0.00 0.03 | -1.32 -1.36", "O3 | -0.02 -0.81 -1.70 | 0.02 -0.08 -0.12 | -0.01 0.03 | -1.32 -1.36", "O4 | 0.02 0.81 1.70 | -0.02 0.08 0.12 | -0.01 0.03 | -1.32 -1.36", "Hf1 | -1.88 -0.23 1.67 | 0.06 0.01 -0.01 | 0.00 -0.02 | 2.71 2.69", "Hf2 | 1.88 0.23 -1.67 | -0.06 -0.01 0.01 | 0.00 -0.02 | 2.71 2.69", "O5 | -2.30 1.23 0.14 | 0.00 0.01 -0.01 | 0.02 0.02 | -1.41 -1.41", "O6 | 2.30 -1.23 -0.14 | 0.00 -0.01 0.01 | 0.02 0.02 | -1.41 -1.41", "Hf3 | -0.80 -0.18 -3.69 | 0.00 -0.03 -0.01 | 0.00 0.00 | 2.79 2.78", "Hf4 | 0.80 0.18 3.69 | 0.00 0.03 0.01 | 0.00 0.00 | 2.79 2.78"]}, "curves_in_HSE06": {"columns": "x | Q in u½Å | the cell's energy in eV above its own minimum, of Co_i(+2) | of Co_i(+1). Brackets mark a point that the curve leaves out, as one charge's electrons are changing their state there or before it, and a dash one that wasn't obtained.", "points": ["-1.36 | -2.90 | 2.622 | –", "-1.02 | -2.18 | 1.419 | (3.841)", "-0.69 | -1.47 | 0.617 | 3.081", "-0.35 | -0.75 | 0.154 | 1.936", "0.00 | 0.00 | 0.000 | 1.035", "0.25 | 0.53 | 0.072 | 0.572", "0.50 | 1.07 | 0.278 | 0.250", "0.75 | 1.60 | 0.605 | 0.061", "1.00 | 2.14 | 1.041 | 0.000", "1.38 | 2.94 | 1.879 | 0.132", "1.81 | 3.86 | 3.074 | 0.587", "2.26 | 4.83 | 4.566 | 1.386", "2.76 | 5.89 | (5.741) | 2.584"]}, "host_crystal": {"primitive_cell_Å": ["5.1136 0.0000 -0.0068", "0.0000 5.1816 0.0000", "-0.8647 0.0000 5.2237"], "supercell_matrix": [[-1, 2, -1], [1, 2, 1], [2, -1, -1]], "nearest_image_Å": 12.4, "means_over_directions_in_r²SCAN": {"optical_permittivity": 4.55, "static_permittivity": 17.6, "mean_longitudinal_optical_phonon_meV": 83}, "masses_of_one_band_and_valley_in_HSE06": {"electron": {"density_of_states": 1.6, "harmonic_mean": 1.3}, "hole": {"density_of_states": 3.1, "harmonic_mean": 2.7}}}, "notes_on_the_results": {"notes_with_values_in_HSE06_unless_they_name_another_method": ["At the other charge's structure Co_i(+2) has a lower electronic state than the one whose values are given: by 0.13 eV in HSE06 (net spin 3 μB), 0.22 eV in DD-r²SCAN (net spin 3 μB) and 0.14 eV in HISS (net spin 3 μB).", "At the other charge's structure Co_i(+1) has a lower electronic state than the one whose values are given: by 0.23 eV in HSE06 (net spin 0 μB), 0.26 eV in HISS (net spin 0 μB) and 0.26 eV in r²SCAN (net spin 0 μB)."]}, "run_times": ["HSE06 relaxation and search for lower electronic states in our DFT code, 3 runs (145 atoms): 59 to 69 s each on one H200.", "HSE06 in our DFT code: both charges' relaxations, the points of both curves, and the searches for lower electronic states (145 atoms): 568 s on one H200.", "HSE06 relaxation of the perfect supercell, and band edges in the primitive cell, in our DFT code (144 atoms): 19 s on one H200.", "HSE06 electron–phonon couplings with the band edges in our DFT code (145 atoms): 256 s on one H200.", "DD-r²SCAN in our DFT code: both charges' relaxations, the points of both curves, and the searches for lower electronic states (145 atoms): 706 s on one H200.", "DD-r²SCAN relaxation of the perfect supercell, and band edges in the primitive cell, in our DFT code (144 atoms): 17 s on one H200.", "HISS in our DFT code: both charges' relaxations, the points of both curves, and the searches for lower electronic states (145 atoms): 650 s on one H200.", "HISS relaxation of the perfect supercell, and band edges in the primitive cell, in our DFT code (144 atoms): 49 s on one H200.", "r²SCAN in our DFT code: both charges' relaxations, the points of both curves, and the searches for lower electronic states (145 atoms): 2,772 s on 32 vCPUs (Intel Xeon).", "r²SCAN relaxation of the perfect supercell, and band edges in the primitive cell, in our DFT code (144 atoms): 20 s on 32 vCPUs (AMD EPYC)."]}